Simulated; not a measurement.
{"conductor": "NiSi2 (fluorite)", "boundary": "Σ83 (119)[1-10] symmetric tilt boundary", "disorientation_deg": 17.9, "series": ["The resistance of grain boundaries in NiSi2 (fluorite): symmetric tilt about [1-10]", "The resistance of the Σ83 (119)[1-10] symmetric tilt boundary in cubic conductors"], "method": "Landauer transmission at zero bias between two semi-infinite perfect crystals, from plane-wave PAW DFT in our DFT code, in r²SCAN, PBEsol and LAK (the meta-GGA of Lebeda, Aschebrock and Kümmel), all on one structure. The junction's potential comes from a slab of 282 atoms, with about 15 Å or more of each crystal, k-points that span 57 Å or more, Fermi–Dirac occupations at 300 K and no search for lower electronic states. Each crystal's potential comes from a bulk run of its own. The plane waves fade out smoothly around 480 eV in r²SCAN, 360 eV in PBEsol and 570 eV in LAK. The conductance per area, G, is averaged over the electrons' energies at 300 K, with the atoms at rest, and is summed over 1,917 inequivalent k-points in r²SCAN, which the program refined. With G₁ and G₂ the perfect crystals' ballistic conductances, the specific resistance is 1/G − (1/G₁ + 1/G₂)/2, a formula that takes the arriving electrons' directions to be randomised. 1 fΩ m² is 10⁻¹⁵ Ω m². In r²SCAN, PBEsol and LAK we left out the program's second self-consistent run, at 300 K and on refined k-points.", "structure_found_by": "The clean boundary is flat, ordered and at 0 K. 2,232 trials on interatomic potentials, ranked by the learned potential PET-MAD, proposed its forms, at the crystal's own composition. r²SCAN relaxed the best in a periodic bicrystal, whose boundaries are about 14 Å apart, and this is the lowest that ended soundly, or the simplest that ties with it. It was then set between two perfect crystals at r²SCAN's lattice, which were held at the offset of that bicrystal's grains, and r²SCAN relaxed the 26 Å between them again, in a slab with about 7 Å or more of each.", "tests": "On 15 ordered grain boundaries in 11 conductors, 25 Å of each crystal in the slab changed the resistance by at most 0.5%. Relaxing a region about 10 Å thicker around each of those boundaries changed its resistance by at most 2%. As a second code, SIESTA with TBtrans repeated 200 of our smaller ordered boundaries in PBEsol, on the same structures and by the same formula. Of those, 95 had a guest, and 183 were drawn at random. It gave no result on 2 more. Our DFT code's whole resistance differed from SIESTA's by a median 1.3%, and by at most 20%.", "lab_check": "We found no usable measurement of the resistance of a boundary or fault in such a compound. On elemental metals' clean boundaries this method missed its lab check, as in earlier studies, since real polycrystals resisted up to several times as much.", "doubts": ["Some of these results are doubtful; see the notes after them."], "results": {"r²SCAN": {"specific_resistance_fOhm_m2": 4.3, "conductance_per_fOhm_m2": 0.1604, "perfect_crystal's_ballistic_conductance_per_fOhm_m2": 0.516, "percent_of_channels_reflected": 68.9, "program's_estimate_of_the_k_sum's_error_in_the_conductance_percent": 0.8}, "PBEsol": {"specific_resistance_fOhm_m2": 3.55, "conductance_per_fOhm_m2": 0.1863, "perfect_crystal's_ballistic_conductance_per_fOhm_m2": 0.552, "percent_of_channels_reflected": 66.2, "program's_estimate_of_the_k_sum's_error_in_the_conductance_percent": 0.9}, "LAK": {"specific_resistance_fOhm_m2": 4.74, "conductance_per_fOhm_m2": 0.1483, "perfect_crystal's_ballistic_conductance_per_fOhm_m2": 0.499, "percent_of_channels_reflected": 70.3, "program's_estimate_of_the_k_sum's_error_in_the_conductance_percent": 0.8}}, "range_across_methods_as_percent_of_their_mean": 28.3, "resistivity_that_one_such_boundary_across_a_line_every_10_nm_would_add_uOhm_cm": {"r²SCAN": 43.0, "PBEsol": 35.5, "LAK": 47.4}, "copper_calculated_likewise": {"boundary": "Σ5 (210)[001] symmetric tilt boundary", "specific_resistance_fOhm_m2": {"r²SCAN": 0.142, "PBEsol": 0.14, "LAK": 0.146}, "this_boundary's_over_that": {"r²SCAN": 30, "PBEsol": 25, "LAK": 32}}, "the_boundary": {"about": "In r²SCAN, for the clean boundary in the periodic bicrystal. A bond joins unlike atoms within 2.92 Å. An atom is disturbed if its neighbours lie, as a root mean square, over a tenth of the shortest bond from their places in either grain.", "lattice_constants_A": [5.386, 5.386, 5.386], "energy_J_m2": 0.9, "excess_volume_A3_per_A2": 0.32, "repeat's_area_A2": 66.1, "the_boundary's_plane_is": "no mirror or glide plane", "disturbed_atoms_per_nm2": 48.4, "net_bonds_missing_per_nm2": 10.6, "shortest_distances_A": {"bicrystal": {"Ni–Ni": 2.36, "Ni–Si": 2.22, "Si–Si": 2.32}, "bulk": {"Ni–Ni": 3.81, "Ni–Si": 2.33, "Si–Si": 2.69}}}, "its_electrons": {"method": "r²SCAN", "percent_reflected_at_0.15_eV_below_the_Fermi_level_at_it_and_0.15_eV_above": [67, 69, 69], "least_and_most_Bader_charge_e": {"between_the_crystals": {"Ni": [-1.07, -0.63], "Si": [0.06, 0.63]}, "in_the_lower_crystal": {"Si": 0.49, "Ni": -1.0}}}, "structure": {"repeat_in_the_plane_A": [[3.8085, 0.0, 0.0], [1.9043, 17.3487, 0.0]], "lower_crystal": {"fills_the_heights_below_A": 1.029, "vectors_A": [[-3.8085, 0.0, 0.0], [1.9043, -17.3487, 0.0], [0.0, 3.7624, 0.5912]], "atoms_A": [["Ni", 1.932, 1.889, 7.015], ["Si", 1.932, 3.561, 8.64], ["Si", 1.932, 6.905, 11.892]]}, "atoms_between_A": [["Ni", 3.837, 16.312, 1.1], ["Si", 1.931, 8.582, 1.235], ["Si", 3.832, 10.46, 1.53], ["Ni", 1.933, 2.731, 1.703], ["Si", 1.931, 12.348, 1.833], ["Si", 3.834, 14.228, 2.13], ["Ni", 1.931, 6.494, 2.277], ["Si", 1.934, 16.106, 2.415], ["Si", 1.934, 0.633, 2.715], ["Ni", 1.927, 10.257, 2.867], ["Si", 3.838, 2.525, 3.029], ["Si", 1.934, 4.41, 3.323], ["Ni", 1.93, 14.03, 3.459], ["Si", 3.835, 6.289, 3.607], ["Si", 1.926, 8.164, 3.9], ["Ni", 3.838, 0.418, 4.033], ["Si", 3.831, 10.051, 4.197], ["Si", 1.927, 11.939, 4.482], ["Ni", 3.839, 4.212, 4.656], ["Si", 3.835, 13.826, 4.791], ["Si", 1.936, 15.693, 5.097], ["Ni", 3.829, 7.954, 5.232], ["Si", 1.935, 0.206, 5.352], ["Si", 3.844, 2.1, 5.64], ["Ni", 3.83, 11.742, 5.806], ["Si", 1.935, 4.004, 5.984], ["Si", 3.837, 5.876, 6.29], ["Ni", 3.842, 15.489, 6.432], ["Si", 1.925, 7.749, 6.566], ["Si", 3.822, 9.651, 6.826], ["Ni", 1.941, 1.887, 6.922], ["Si", 1.925, 11.55, 7.133], ["Si", 3.832, 13.399, 7.459], ["Ni", 1.934, 5.67, 7.636], ["Si", 1.938, 15.291, 7.775], ["Si", 3.856, 17.183, 8.044], ["Ni", 1.915, 9.463, 8.123], ["Si", 3.846, 1.668, 8.24], ["Si", 1.937, 3.519, 8.598], ["Ni", 1.926, 13.197, 8.775], ["Si", 3.838, 5.455, 8.947], ["Si", 1.929, 7.4, 9.237], ["Ni", 1.958, 16.998, 9.342], ["Si", 3.819, 9.262, 9.446], ["Si", 1.9, 11.099, 9.783], ["Ni", 3.842, 3.254, 9.856], ["Si", 3.823, 13.001, 10.132], ["Si", 1.957, 14.91, 10.417], ["Ni", 3.835, 7.253, 10.524], ["Si", 3.864, 16.775, 10.728], ["Ni", 3.791, 10.858, 11.096], ["Si", 3.852, 1.23, 11.108], ["Si", 1.94, 3.035, 11.236], ["Si", 3.827, 5.077, 11.38], ["Ni", 3.858, 14.703, 11.666], ["Si", 1.927, 7.033, 11.956], ["Si", 3.836, 8.817, 12.28], ["Si", 1.934, 10.749, 12.403], ["Ni", 1.951, 0.956, 12.419], ["Ni", 1.922, 4.855, 12.501], ["Si", 4.399, 12.69, 12.683], ["Si", 2.084, 14.652, 13.351], ["Si", 3.848, 1.716, 13.672], ["Si", 3.822, 4.1, 13.675], ["Ni", 1.911, 8.763, 13.683], ["Si", 4.006, 16.173, 13.711], ["Si", 3.256, 12.677, 14.707], ["Ni", 1.915, 4.848, 14.855], ["Ni", 1.934, 0.958, 14.925], ["Si", 1.879, 10.768, 14.945], ["Si", 3.793, 8.808, 15.083], ["Si", 1.896, 7.026, 15.399], ["Ni", 3.612, 14.696, 15.696], ["Si", 3.818, 5.062, 15.977], ["Si", 1.902, 3.03, 16.12], ["Si", 3.814, 1.222, 16.241], ["Ni", 3.835, 10.844, 16.263], ["Si", 3.741, 16.76, 16.61], ["Ni", 3.797, 7.235, 16.833], ["Si", 1.749, 14.898, 16.927], ["Si", 3.777, 12.999, 17.219], ["Ni", 3.803, 3.24, 17.498], ["Si", 1.913, 11.086, 17.572], ["Si", 3.804, 9.248, 17.904], ["Ni", 5.642, 16.996, 18.009], ["Si", 1.893, 7.384, 18.118], ["Si", 3.796, 5.441, 18.409], ["Ni", 1.866, 13.18, 18.581], ["Si", 1.895, 3.505, 18.758], ["Si", 3.769, 1.657, 19.118], ["Ni", 1.897, 9.447, 19.229], ["Si", 3.746, 17.176, 19.304], ["Si", 1.862, 15.28, 19.562], ["Ni", 1.89, 5.653, 19.719], ["Si", 3.77, 13.384, 19.894], ["Si", 1.876, 11.535, 20.22], ["Ni", 1.865, 1.879, 20.437], ["Si", 3.798, 9.635, 20.527], ["Si", 1.891, 7.734, 20.787], ["Ni", 3.77, 15.479, 20.91], ["Si", 3.793, 5.86, 21.066], ["Si", 1.878, 3.993, 21.376], ["Ni", 3.779, 11.725, 21.549], ["Si", 3.771, 2.09, 21.716], ["Si", 1.869, 0.191, 21.997], ["Ni", 3.795, 7.936, 22.122], ["Si", 1.867, 15.682, 22.242], ["Si", 3.776, 13.815, 22.552], ["Ni", 3.781, 4.201, 22.705], ["Si", 1.875, 11.925, 22.867], ["Si", 3.785, 10.034, 23.154], ["Ni", 3.774, 0.403, 23.319], ["Si", 1.888, 8.146, 23.452], ["Si", 3.786, 6.277, 23.756], ["Ni", 1.873, 14.02, 23.88], ["Si", 1.877, 4.401, 24.04], ["Si", 3.78, 2.511, 24.327], ["Ni", 1.881, 10.239, 24.48], ["Si", 1.872, 0.619, 24.637], ["Si", 1.875, 16.089, 24.934], ["Ni", 1.881, 6.484, 25.087], ["Si", 3.778, 14.216, 25.212], ["Si", 1.876, 12.336, 25.504], ["Ni", 1.876, 2.718, 25.656], ["Si", 3.784, 10.445, 25.811], ["Si", 1.878, 8.571, 26.114], ["Ni", 3.78, 16.298, 26.257], ["Si", 3.785, 6.685, 26.416], ["Si", 1.877, 4.804, 26.71], ["Ni", 3.781, 12.538, 26.826]], "upper_crystal": {"fills_the_heights_above_A": 26.914, "vectors_A": [[3.8085, 0.0, 0.0], [-1.9043, 17.3487, 0.0], [0.0, -3.7624, 0.5912]], "atoms_A": [["Ni", 3.781, 15.46, 20.928], ["Si", 3.781, 13.788, 22.554], ["Si", 3.781, 10.443, 25.806]]}}, "notes_on_the_results": {"doubts": ["In the transmission's longer slab r²SCAN leaves a force of 0.13 eV/Å on a relaxed atom."]}, "run_times": ["r²SCAN relaxation between two leads, in our DFT code (200 atoms): 37 s on one H100.", "r²SCAN transmission in our DFT code (282 atoms): 971 s on one H100.", "PBEsol transmission in our DFT code (282 atoms): 661 s on one H100.", "LAK transmission in our DFT code (282 atoms): 1,080 s on one H100."]}